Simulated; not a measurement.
{"step": "Ti(N(CH3)2)Cl* → TiCl* + N(CH3)2*", "face": "Al₃Ti(110)", "about": "Part of a network of reactions for the thermal atomic layer deposition of Al3Ti on itself. The slab was cut from the crystal at rev-vdW-DF2's lattice (a = 3.833, c = 8.610 Å), and is 8.1 Å thick, with its lowest 57% of atoms held and Al outermost. In rev-vdW-DF2 it had the lowest surface energy of 23 endings of 9 low-index faces that aren't polar, each in its smallest cell, at chemical potentials midway between those of the film's equilibria with its two neighbouring solids. In rev-vdW-DF2's tests of this slab with Cl, CO and an adatom, a finer k-mesh than the energies' moved an energy of adsorption by up to 0.03 eV (1.9%), a wider cell (where the site was the same) by 0.007 eV (0.5%), and more held layers by 0.07 eV (4.5%), where the percentages are of those energies' mean size.", "method": "Plane-wave PAW DFT in our DFT code. rev-vdW-DF2 made the structures and vibrations, from starts that learned potentials proposed, and r²SCAN+rVV10, optB88-vdW and RPBE are single points on those structures. optB88-vdW is close kin to rev-vdW-DF2, so their agreement shows little, and RPBE has no dispersion, so it binds large fragments too weakly. A star marks what is adsorbed. Each fragment is alone in its cell on a clean face, where a film that grows is crowded and rough. Energies are electronic, with no zero-point energy unless they say so. The slab is Al66Ti18, with its lowest 48 atoms held, in a cell of 1.40 nm² by 25 Å, with a dipole correction. Its k-mesh is 2×2 shifted for structures and 3×3 shifted for energies, which are extrapolated from a Gaussian smearing of 0.2 eV. Each energy had a search for lower electronic states. rev-vdW-DF2's also tested for a magnet, and the other methods have spin only where it found one. Wavenumbers are with the slab held still, so by the reduced mass the stretch of a bond to one of its atoms is too low, by up to about half where that atom is much the lighter. Reactants and products are each at their lowest found, and apart, from runs that aren't among those timed here. Atoms count as bonded within 1.22 times the sum of their covalent radii plus 0.1 Å, and hollows of different stacking aren't told apart.", "search": "The learned potential PET-MAD began 18 scans and 40 guesses with the bonds half made, and refined the lowest, which it also tried at 24 other places. Another learned potential climbed from 32 copies of the lowest tops. DFT tried 3 of the lowest paths, and a lower one may exist. Moves between sites and conformers are taken to be faster than the step. One calculator jumped between all these structures, which is the likely cause of any warning on its trajectory's energy.", "known_errors": ["Against 15 barriers of small molecules on Ru, Rh, Ir and NiAl, derived from measurements (three are those of functionals that match molecular beams, one of them RPBE), the mean absolute error was 0.41 eV (46% of the mean size) in rev-vdW-DF2, 0.50 (55%) in r²SCAN+rVV10, 0.35 (39%) in optB88-vdW and 0.16 (18%) in RPBE. On average rev-vdW-DF2 put the 7 from the gas 0.56 eV (77%) too low, the 5 splittings on the surface 0.29 eV (31%) too low and the 3 recombinations 0.28 eV (22%) too high. In rev-vdW-DF2, 29 differences between them of over 0.2 eV (0.87 on average) were 58% off, and 86% had the right sign. So rev-vdW-DF2 missed our pass mark (0.2 eV and 25%, with differences under 50% off and 85% right in sign). RPBE met it. Trends between faces are barely tested. No measured case had a halogen, a precursor or a large ligand, or was on Mo or a silicide.", "In all 26 whole reactions that were checked against tabulated enthalpies (of metal halides, carbonyls and RuO₄), all four methods put the way from the gaseous precursor to the film too far uphill, by a mean 1.6 to 1.9 eV a molecule (47% to 57% of the mean size). Their spread doesn't show this error, and how it's shared among the steps is unknown.", "A random 162 steps were searched again on PET-MAD alone, about three times as hard and from another seed. In rev-vdW-DF2 its top was over 0.1 eV lower (about 14% of a typical barrier) in 24, and that much higher in 11. Only 10 of the lower ones were converged saddles that lead to the products, and those were at most 0.5 eV lower.", "As a test of the program alone, VASP made r²SCAN+rVV10 single points on the same structures for 1099 steps of smaller fragments without spin. Its barriers differed from our DFT code's by a mean 0.004 eV (0.6% of their mean size), and by at most 0.03."], "outcome": "The top is a saddle that was converged on DFT's forces, with a negative curvature along its mode. DFT relaxations from its two sides gave the structures before and after it. Those could stop at 0.05 eV/Å, so either may be a shelf and no true minimum.", "top_above_the_reactants_eV": {"rev-vdW-DF2": 0.94, "r²SCAN+rVV10": 0.95, "optB88-vdW": 0.96, "RPBE": 1.03, "range": "0.09 eV, 9% of their mean size (0.02 eV without RPBE)"}, "reaction_energy_eV": {"rev-vdW-DF2": 0.43, "r²SCAN+rVV10": 0.37, "optB88-vdW": 0.43, "RPBE": 0.24, "range": "0.19 eV, 52% of their mean size (0.06 eV without RPBE)", "signs": "agree"}, "rates": {"about": "By transition-state theory, at kT/h over the highest in free energy of the top and the two sides, with no tunnelling, diffusion or count of equivalent paths. Where two fragments meet, a constant is per site, and is to be multiplied by both coverages. The adsorbate's atoms vibrate harmonically on a rigid slab, with imaginary modes and those under 50 cm⁻¹ raised to that, which understates the entropy of what is loosely bound.", "°C": [200, 300, 400], "forward": {"rev-vdW-DF2_zero_point_change_to_the_top_eV": -0.04, "rev-vdW-DF2_prefactor_over_the_top_at_300_°C_per_s": "1.7e+12", "log10_rate_constant_per_s": {"rev-vdW-DF2": [2.6, 4.3, 5.4], "r²SCAN+rVV10": [2.5, 4.2, 5.4], "optB88-vdW": [2.3, 4.1, 5.3], "RPBE": [1.6, 3.5, 4.8], "range": [1.0, 0.8, 0.6], "range_without_RPBE": [0.3, 0.2, 0.1]}}, "backward": {"rev-vdW-DF2_zero_point_change_to_the_top_eV": -0.05, "rev-vdW-DF2_prefactor_over_the_top_at_300_°C_per_s": "3.0e+12", "log10_rate_constant_per_s": {"rev-vdW-DF2": [7.6, 8.5, 9.1], "r²SCAN+rVV10": [6.8, 7.8, 8.6], "optB88-vdW": [7.3, 8.3, 8.9], "RPBE": [4.6, 6.0, 7.0], "range": [3.0, 2.5, 2.1], "range_without_RPBE": [0.8, 0.7, 0.5]}}}, "in_rev-vdW-DF2": {"apart": {"Ti(N(CH3)2)Cl*": "Ti to 4 Al and 1 Ti; N to 1 Al; Cl to 1 Al", "TiCl*": "Ti to 5 Al", "N(CH3)2*": "N to 2 Al"}, "along_the_path": {"before": {"eV_against_the_top_on_the_structures_mesh": -0.93, "parting_Ti1–N6_Å": 2.06, "bonded": "Ti to 4 Al and 1 Ti; N to 1 Al; Cl to 1 Al"}, "top": {"eV_against_the_top_on_the_structures_mesh": 0.0, "parting_Ti1–N6_Å": 2.65, "bonded": "Ti to 4 Al and 1 Ti; N to 1 Al; Cl to 1 Al"}, "after": {"eV_against_the_top_on_the_structures_mesh": -0.3, "parting_Ti1–N6_Å": 3.47, "bonded": "Ti to 4 Al and 1 Ti; N to 2 Al; Cl to 1 Al"}}, "at_the_top": {"bonds_to_the_slab_Å": {"Ti1–Ti(s)": [2.54], "Ti1–Al(s)": [2.71, 2.75, 2.92, 2.93], "N6–Al(s)": [1.97], "Cl11–Al(s)": [2.53]}, "own_bonds_Å": {"Ti1–C2": 2.5, "C2–N6": 1.46, "N6–C7": 1.47, "Ti1–Cl11": 2.38}, "bader_charge_e": -0.7, "bader_charges_e": {"Ti1": 0.87, "C2": 0.23, "N6": -1.38, "C7": 0.29, "Cl11": -0.76}, "work_function_eV": {"clean": 4.3, "with_it": 3.96}, "d_band_centre_of_the_bonded_atoms_when_clean_eV": 1.23, "moment_of_the_cell_μB": 1.07, "largest_move_of_a_slab_atom_Å": 0.15, "wavenumbers_cm-1": "140i 64 70 103 116 141 180 191 204 210 239 253 303 311 453 881 1018 1062 1097 1112 1196 1353 1394 1410 1430 1442 1484 2648 2809 2894 2907 2949 2984", "structure_Å": "Ti1 0.00 0.00 1.18; C2 2.07 -0.56 2.45; H3 1.34 -0.39 3.28; H4 2.06 0.32 1.75; H5 3.08 -0.48 2.91; N6 1.85 -1.81 1.76; C7 1.75 -2.92 2.72; H8 2.66 -2.97 3.35; H9 1.66 -3.88 2.18; H10 0.87 -2.81 3.38; Cl11 -1.58 -1.24 2.46; Ti(s) -0.33 -0.01 -1.34; Al(s) -1.72 -2.11 0.08; Al(s) 1.06 2.30 0.08; Al(s) 1.08 -2.19 -0.01; Al(s) -1.66 2.14 0.08"}}, "doubts": ["Some of these results are doubtful; see the notes after them."], "notes_on_the_results": {"doubts": ["Ti(N(CH3)2)Cl* has a moment in r²SCAN+rVV10 that differs from rev-vdW-DF2's by over 2 μB, so that energy may include the slab's own magnetism.", "Ti(N(CH3)2)Cl* had the program's warning on its electronic state: unconfirmed state.", "The top had the program's warning on its electronic state: unconfirmed state."]}, "run_times": ["a search for a fragment's poses with the learned potential PET-MAD (95 atoms): 950 s on 16 vCPUs (AMD EPYC).", "a search for a step's saddles with the learned potential PET-MAD (95 atoms): 672 s on 16 vCPUs (AMD EPYC).", "rev-vdW-DF2 search for a saddle and its ends in our DFT code, with the learned potential PET-MAD choosing the steps, 2 runs (95 atoms): 920 to 940 s each on 16 vCPUs (AMD EPYC).", "rev-vdW-DF2 relaxation of a slab in our DFT code (84 atoms): 22 s on 16 vCPUs (AMD EPYC).", "rev-vdW-DF2 single point on a slab in our DFT code, with a search for lower electronic states, 3 runs (84 to 95 atoms): 16 to 228 s each on 16 vCPUs (AMD EPYC).", "r²SCAN+rVV10 single point on a slab in our DFT code, with a search for lower electronic states, 2 runs (84 to 95 atoms): 87 to 1,313 s each on 16 vCPUs (AMD EPYC).", "optB88-vdW single point on a slab in our DFT code, with a search for lower electronic states, 2 runs (84 to 95 atoms): 23 to 136 s each on 16 vCPUs (AMD EPYC).", "RPBE single point on a slab in our DFT code, with a search for lower electronic states, 2 runs (84 to 95 atoms): 21 to 128 s each on 16 vCPUs (AMD EPYC).", "searches for saddles and their ends with a learned potential, and not DFT (95 atoms): 14 s on one shared H100.", "rev-vdW-DF2 force constants of an adsorbate by finite differences in our DFT code, 2 runs (95 atoms): 541 to 699 s each on 16 vCPUs (AMD EPYC)."]}